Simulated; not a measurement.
{"formula": "YTaO4", "space_group": "C2/c", "property": "point defect", "of": {"defect": "Ta on Y's site"}, "method": {"name": "r²SCAN supercell at one k-point, searched from several starting structures in PBEsol, relaxed in VASP, given its energies by single points in our DFT code, corrected for its size, and set against HSE06's band edges", "program": "VASP 6.6.1 for the supercells' structures, with our DFT code for their energies, our DFT code for the band edges and the permittivity, our DFT code for the search for higher spins, and pydefect 0.10.1 for the correction", "known_error": "This sort of defect wasn't checked systematically, but donors' levels deeper than 0.1 eV were 0.4 eV from measured ones on average, and anion vacancies' 0.6 eV; formation energies were 0.5 eV off for Schottky and Frenkel pairs, nearly all in halides, and a like calculation of neutral oxygen vacancies was 0.8 eV off. All those tests but the oxygen vacancies' had VASP's energies for the supercells, and not our DFT code's. For those energies the cells weren't relaxed again in our DFT code, which would usually change the energies only slightly. A capture's relaxation and emission peak are more sensitive to that."}, "notes": ["Charges from +2 to −4 were calculated, in a supercell of 60 atoms whose images lie 9.8 Å apart. There, at one mean-value k-point, away from Γ, VASP relaxed 28 defect structures with PBEsol, and then, with r²SCAN, the best at each charge that the defect held. A relaxation stops, often at its first step in the second functional, once it is predicted to gain under 4 meV more in the first or 8 meV in the second, and that gain is counted. One that runs out of steps may have up to 50 meV left. The size correction (after Kumagai and Oba) uses a static permittivity of 13 to 29 by axis.", "Where Ta has a partly filled d or f shell, its levels are less sure, since r²SCAN misplaces such a shell.", "The remaining notes are on the crystal's structure and ground state.", "In a wide-gap oxide of Ti, V, Nb, Ta, Mo or W, the gap in r²SCAN is typically 0 to 15% below the measured edge of absorption, by our tests."], "caution": "Some of these results are doubtful; see the notes after them.", "values": {"host_band_gap_eV": 5.71, "stable_charges": null, "transition_levels": [{"charges": "+2/+1", "above_valence_band_eV": 4.02, "below_conduction_band_eV": 1.7}, {"charges": "+1/0", "above_valence_band_eV": 4.93, "below_conduction_band_eV": 0.79}, {"charges": "0/-1", "above_valence_band_eV": 5.24, "below_conduction_band_eV": 0.48}, {"charges": "-1/-2", "above_valence_band_eV": null, "below_conduction_band_eV": null}, {"charges": "-2/-4", "above_valence_band_eV": null, "below_conduction_band_eV": null}], "formation_energy_with_fermi_level_at_valence_band_top_eV": {"+2": -6.77, "+1": -2.75, "0": 2.18, "-1": 7.41, "-2": null, "-3": 18.59, "-4": null}, "formation_energy_with_fermi_level_in_mid_gap_eV": -1.05, "growth_for_these_energies": {"favours_the_defect": "most", "chemical_potentials_from_elements_at_0_K_eV": {"Ta": -0.08, "Y": -4.05}, "in_equilibrium_with": ["solid YTa₃O₉ from the Materials Project", "solid Ta₄O₅ (structure by analogy)"]}, "opposite_growth": {"chemical_potentials_from_elements_at_0_K_eV": {"Ta": -8.85, "Y": -8.11}, "in_equilibrium_with": ["O₂ gas at 1000 K and 1 bar", "solid Y₃TaO₇ from the Materials Project"], "adds_to_formation_energy_eV": 4.71}, "unpaired_electrons": {"+2": 0, "+1": 1, "0": null, "-1": 1, "-2": 0, "-4": 0}, "capture_of_a_carrier": {"charge_before": 1, "captures": "hole", "zero_phonon_line_eV": 4.02, "relaxation_energy_eV": 0.94, "mean_phonon_energy_meV": 73, "huang_rhys_factor": 12.9, "classical_barrier_to_nonradiative_capture_eV": 2.52, "emission_peak_if_radiative_eV": 3.08, "emission_width_at_300_K_eV": 0.65}}, "structure": {"cell": {"a": 6.99, "b": 10.966, "c": 5.06, "beta": 130.65}, "sites": [["Y", "4e", 0, 0.1314, 0.25], ["Ta", "4e", 0, 0.6018, 0.25], ["O", "8f", 0.1575, 0.2903, 0.6607], ["O", "8f", 0.2426, 0.4686, 0.2118]], "relaxed_in": "r²SCAN", "starting_structure": "a calculated one from the Materials Project"}, "ground_state": {"method": "r²SCAN", "program": "our DFT code", "energy_above_hull_meV_per_atom": 0, "magnetic_order": "none"}, "notes_on_the_results": {"notes": ["Aligned by the mean electrostatic potential, HSE06's valence-band top lies 0.72 eV below r²SCAN's, and its conduction-band bottom 0.36 eV above r²SCAN's, whose gap is 4.63 eV with the supercell's settings. These values leave out spin–orbit coupling, which hardly changes the ground state's gap. Unless it is said below, a deep level stays put while those edges move, so its depth changes by that edge's shift.", "The formation energies and levels are from single points in our DFT code with r²SCAN, at the same k-point, on the structures that VASP relaxed: the perfect cell's and the defect's at charges of +2, +1, 0, −1, −2, −3 and −4. The elements' energies are our DFT code's too, as the chemical potentials are. The structures, the spins, the orbitals that decide which states count and the relaxation that follows a capture are VASP's. So are r²SCAN's own gap and band edges above, and the energy by which the perfect crystal traps a carrier, which therefore compares only roughly with the energies here.", "At a charge of +2, it has 8 O at 2.04 to 2.32 Å, where Y had 8 O at 2.29 to 2.45 Å. At a charge of +1, with one unpaired electron and 85% of the atoms' spin on one Ta, it has 8 O at 2.14 to 2.31 Å, where Y had 8 O at 2.29 to 2.45 Å. At a charge of 0, with two unpaired electrons and 71% of the atoms' spin on one Ta, it has 7 O at 2.13 to 2.33 Å, where Y had 8 O at 2.29 to 2.45 Å (of which 1 O is now 2.67 Å away). At a charge of −1, with one unpaired electron and 82% of the atoms' spin on three Ta, it has 7 O at 2.05 to 2.29 Å, where Y had 8 O at 2.29 to 2.45 Å (of which 1 O is now 2.70 Å away). At a charge of −4, it has 4 O at 2.11 Å, where Y had 8 O at 2.29 to 2.45 Å (of which 4 O are now 2.78 to 3.41 Å away), and lies 1.1 Å off the site.", "At a charge of −2 it or the atoms near it can rearrange, but the best such structure that was found misses being stable by 0.33 eV where it comes nearest: it has 5 O at 2.00 to 2.29 Å, where Y had 8 O at 2.29 to 2.45 Å (of which 3 O are now 2.93 to 3.18 Å away), and lies 0.9 Å off the site.", "Where a closed shell's last filled and first empty orbitals lay close in energy and were at least partly localised, our DFT code relaxed it in r²SCAN both without spin and as a triplet. For the charge of 0, where they lay 0.79 eV apart, the triplet was then relaxed in VASP too, and there it lies 0.11 eV lower than the closed shell, and so takes its place. So the spin at 0 is unsure in r²SCAN. No state with opposed spins and no net moment was sought.", "At a charge of +1 the defect can capture a hole from the valence-band top, which frees 4.02 eV. The atoms then move, by 1.9 amu^½ Å in mass-weighted distance, and give 0.94 eV to phonons, so the emission peaks at 3.08 eV. Of that relaxation, 0.43 eV is the correction for the cell's size, mostly for the ions' polarisation beyond it. The motion and its forces are only those within the cell. By the forces that set off that motion, the phonons' mean energy is 73 meV, and so the Huang–Rhys factor is 13. That makes the band 0.62 eV wide at half its height in the cold, and 0.65 eV at 300 K. The two states' parabolas cross 2.5 eV up, which is the classical barrier to capture without light. Any error in HSE06's gap passes into these energies. Stiff modes rule the phonons' mean energy, so the Huang–Rhys factor is a lower bound. The hole is taken from its band's edge, though by this method it first traps itself in this crystal, by 0.46 eV, which would lower the zero-phonon line by as much. In our tests in GaN, this method's emission peaks were 0.15 to 0.9 eV too low.", "The closed shell at a charge of −2 came out unstable beside a stable open one, from whose structure it wasn't started. So a lower form or spin of it may have been missed, and its energy and levels aren't settled.", "These numbers aren't settled, and are only for information. The charges that came out stable are +2, +1, 0, −1 and −4. With the Fermi level at the valence-band top, the formation energy came out at 13.23 eV at a charge of −2.", "O₂ is taken as no richer than at 1000 K and 1 bar, and all else is at 0 K. With the Fermi level less than 3.38 eV above the valence-band top its energy is below zero, so it would form until it had pushed the Fermi level back.", "By this method, the last electron at a charge of −1 is bound hardly more deeply, if at all, than one that traps itself in the perfect crystal, which gains 0.62 eV with its self-interaction avoided. So it may belong or pass to the host, and that charge may not be stable. Each charge's spin was chosen in PBEsol, unless a triplet was run as above, and at a k-point that splits degenerate levels, so a higher one may be the true one. Places off the site weren't searched at a charge of +2, and so small an ion may lie lower at one. Only the nearest neighbours are listed, so longer bonds may be left out. In such a compound of Ta, HSE06's gap may be too wide as well as too narrow, and the levels' depths err with it. The edges' error also passes into the formation energies of charged states, and of those with a shallow or localised carrier.", "Another form of this crystal is 4 meV per atom lower, so this one may be unstable to a distortion that this supercell can't hold.", "At one or more charges, the potentials at the distant atoms, on which the correction for the supercell's size is aligned, disagree among themselves. So that correction is unusually uncertain there, and the values that it's likeliest to spoil aren't given."]}, "run_times": {"this_property": ["Our DFT code, r²SCAN single point, 9 runs: from 6 s (60 atoms, 1 k-point) to 48 s (60 atoms, 1 k-point, spin-polarised, charged cell) on 4 vCPUs, summing to 3.5 min.", "Our DFT code, HSE06 single point with band energies (12 atoms, 45 k-points, bands at 4 k-points): 39 s on 16 vCPUs (AMD EPYC).", "Our DFT code, r²SCAN single point with band energies (12 atoms, 147 k-points, bands at 4 k-points): 11 s on 4 vCPUs (AMD EPYC).", "Our DFT code, r²SCAN DFPT Γ-point phonons, permittivity and Born charges with their ground state (12 atoms, 75 k-points, further k-points of its own for the field's response): 18 s on 16 vCPUs (AMD EPYC).", "pydefect, finite-size charge corrections, 30 runs: 2 to 3 s each on 4 vCPUs (AMD EPYC), summing to 78 s.", "Our DFT code, r²SCAN relaxation of a supercell's atoms, to compare its spins, 2 runs (60 atoms, 1 k-point): 61 s (4 steps) and 5.0 min (spin-polarised, 6 steps) on 4 vCPUs (Intel Xeon).", "Its runs, timed or not, include those on the perfect crystal, and any on an element, but not those behind its hull of competing phases."]}}